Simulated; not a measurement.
{"formula": "AlSb", "space_group": "F-43m", "property": "a dopant's or impurity's charge states, levels and formation energy", "of": {"defect": "La on Al's site"}, "series": ["Guests on Al's site in AlSb (F-43m)", "La on Al's site in different crystals"], "results": {"r²SCAN+rVV10": {"method": {"name": "r²SCAN+rVV10 supercell at one k-point, searched from several starting structures in PBEsol, corrected for its size, and set against HSE06's band edges, with the energies of the states that are stable or nearly so from a larger supercell of 128 atoms at four k-points", "program": "VASP 6.6.1 for the supercells and the alignment of the band edges, and our DFT code for the host's permittivities, gap in HSE06 and competing phases, with our own scripts for the search, the relaxations and the size correction", "known_error": "As it's run here, against 16 measured levels of s and p elements on a site (12 in Si or Ge), this method was 0.09 eV off on average, or 7% of the gap (34% at worst), where guessing mid-gap is 31% off. That passed our mark. It gave no value for 2 more. The tests of the method as it's run here weren't blind: the calculation, and our rules for which values count, were refined after results on those cases had been seen, though nothing was fitted to them. Formation energies were checked only for 8 interstitial 3d metals in Si, and were 0.43 eV (16%) from measured ones on average, and mostly too low.", "formation_energies": "They are VASP's, all raised by 0.03 eV, which is our DFT code's difference from it on single points at a charge of 0, each with its own elements. That is because VASP's PAW files here are lighter."}, "values": {"host_band_gap_in_HSE06_eV": 1.76, "stable_charges": [1, 0], "transition_levels": [{"charges": "+1/0", "above_valence_band_eV": 0.05, "below_conduction_band_eV": 1.71}], "formation_energy_with_fermi_level_at_valence_band_top_eV": {"+2": 2.58, "+1": 2.54, "0": 2.59, "-1": 4.47, "-2": 6.59}, "formation_energy_with_fermi_level_in_mid_gap_eV": 2.59, "growth_for_these_energies": {"favours_the_defect": "most", "chemical_potentials_from_elements_at_0_K_eV": {"La": -2.54, "Al": 0.0}, "in_equilibrium_with": ["solid LaSb from the Materials Project"]}, "unpaired_electrons": {"+1": 1, "0": 0}}, "bader_charges": {"method": "Bader's partition of r²SCAN+rVV10's density in our DFT code, on VASP's structures and spins, in units of e. They are usually much smaller than formal charges.", "by_the_cell's_charge": {"+1": {"guest": 1.55, "atom_that_it_replaces": 1.84, "nearest_neighbours": [{"element": "Sb", "count": 4, "mean_charge": -1.64, "in_the_perfect_crystal": -1.84}]}, "0": {"guest": 1.49, "atom_that_it_replaces": 1.84, "nearest_neighbours": [{"element": "Al", "count": 3, "mean_charge": 1.73, "in_the_perfect_crystal": 1.84}, {"element": "Sb", "count": 4, "mean_charge": -1.69, "in_the_perfect_crystal": -1.84}]}}}, "second_code": {"method": "Our DFT code repeated the stable states in r²SCAN+rVV10 as single points on VASP's structures and spins, with its own PAW files and its own energies of the elements. It then searched each for a lower electronic state, with the spin free and the atoms held. The structures, the band edges, any change in a larger supercell and any hydrogen-like estimate are taken from the first calculation, so those aren't checked.", "levels_above_valence_band": {"(+1/0)": {"VASP_eV": 0.05, "dft_eV": 0.05, "difference_as_percent_of_the_gap": 0.1}}, "formation_energy_from_the_elements_in_mid_gap": {"VASP_eV": 0.02, "dft_eV": 0.05}, "search_by_charge": {"+1": "It found no state more than 0.05 eV lower.", "0": "It found no state more than 0.05 eV lower."}}, "g0w0": {"method": "Our DFT code ran G₀W₀ from r²SCAN, without spin–orbit coupling, on the host's own cell, with a k-mesh of 4×4×4, and on the defect's closed shells, with the supercell's 54 sites and one k-point. A closed shell's quasiparticle gives the level with the atoms held, and our own code corrects that for the cell's size, taking its charge as a point. VASP's energy of the relaxation that follows is added where an electron leaves, and subtracted where one arrives. A level that takes several electrons at once is the mean of its steps. These levels weren't converged in the cell's size or checked against measurements, and a d or f level can depend strongly on the functional from which G₀W₀ starts.", "host's_gap_eV": 1.95, "levels": {"(+1/0)": {"r²SCAN+rVV10's_level_as_percent_of_HSE06's_gap": 3, "G₀W₀'s_level_above_its_valence_band_eV": -0.09, "as_percent_of_its_gap": -5, "steps": [{"from_charge": 0, "to_charge": 1, "G₀W₀'s_level_with_the_atoms_held_eV": 0.09, "r²SCAN+rVV10's_relaxation_energy_eV": 0.14, "change_in_a_larger_supercell_eV": -0.32}]}}}}, "HSE06": {"method": {"name": "HSE06 supercell at one k-point, with the atoms relaxed from where r²SCAN+rVV10 left them after a search in PBEsol, and corrected for its size, with r²SCAN+rVV10's changes of energy in a larger supercell of 128 atoms at four k-points", "program": "Our DFT code, after the semilocal runs in VASP 6.6.1, with our own scripts for the search, the relaxations and the size correction", "known_error": "As it's run here, against 18 measured levels of s and p elements on a site (13 in Si or Ge), this method was 0.08 eV off on average, or 9% of the gap (36% at worst), and mostly too high, where guessing mid-gap is 32% off. That passed our mark. The tests of the method as it's run here weren't blind: the calculation, and our rules for which values count, were refined after results on those cases had been seen, though nothing was fitted to them."}, "values": {"host_band_gap_eV": 1.76, "stable_charges": [0], "transition_levels": []}}, "DD-RSH-CAM": {"method": {"name": "DD-RSH-CAM supercell at one k-point, with the atoms relaxed from where r²SCAN+rVV10 left them after a search in PBEsol, and corrected for its size, with r²SCAN+rVV10's changes of energy in a larger supercell of 128 atoms at four k-points", "program": "Our DFT code, after the semilocal runs in VASP 6.6.1, with our own scripts for the search, the relaxations and the size correction", "known_error": "As it's run here, against 16 measured levels of s and p elements on a site (13 in Si or Ge), this method was 0.10 eV off on average, or 10% of the gap (42% at worst), and mostly too high, where guessing mid-gap is 31% off. That passed our mark. It gave no value for 2 more. The tests of the method as it's run here weren't blind: the calculation, and our rules for which values count, were refined after results on those cases had been seen, though nothing was fitted to them."}, "values": {"host_band_gap_eV": 1.79, "stable_charges": [0], "transition_levels": []}}}, "formation_energy_from_the_elements_in_mid_gap": {"about": "The guest comes from its element at 0 K, and any atom that it replaces returns to its own, so no compound limits their chemical potentials. The Fermi level is in the middle of HSE06's gap, and each method has its own lowest charge there. The elements have r²SCAN's structures and magnetic orders in each method, but for weak moments and moves worth under 0.05 eV, and any change that r²SCAN found in a larger supercell is added in each. Unless it's noted otherwise, the r²SCAN and rev-vdW-DF2 values are VASP's, shifted by our DFT code's difference from it on single points in r²SCAN. The HSE06 value comes from the same code and supercells as its levels, with no dispersion forces. The rev-vdW-DF2 value comes from single points in VASP on r²SCAN's structures and spins, at each charge within 0.5 eV of the lowest in r²SCAN. HSE06's and rev-vdW-DF2's formation energies haven't been checked against measurements. HSE06's value rests on elemental La, and a hybrid is poorly suited to a metal with partly filled d bands.", "r²SCAN+rVV10": {"program": "VASP, shifted towards our DFT code", "charge": 0, "energy_eV": 0.05}, "HSE06": {"program": "our DFT code", "charge": 0, "energy_eV": 0.18, "by_charge_with_fermi_level_at_valence_band_top_eV": {"0": 0.18}}, "rev-vdW-DF2": {"program": "VASP, shifted towards our DFT code", "charge": 0, "energy_eV": 0.23}, "agreement": {"on_the_sign": "too near zero to tell", "spread_eV": 0.18, "spread_as_percent_of_the_mean_size": 117}}, "explaining_quantities": {"about": "These are for the first supercell, and the charges that came out stable, except those whose energy is only an estimate. Each functional relaxes from the last one's structure, and stops once it's predicted to gain under 8 meV more (16 in r²SCAN, after its first step), so distances may be a few hundredths of an Å off its own minimum, or still the last one's. One k-point can split bonds that should be equal, by as much as 6% for a soft centre in a narrow gap, and so a splitting of that size doesn't show a real distortion. A guest's move off its site may be false too. Orbitals are Kohn–Sham ones at the supercell's one k-point, which misses the band edges, and count from that functional's own valence-band top with no correction for the cell's charge, so they aren't transition levels. The nearest atoms needn't all be bonded.", "host_band_edges_on_r²SCAN+rVV10's_structure_with_the_mean_potentials_aligned": {"r²SCAN+rVV10": {"valence_band_top_eV": 0.0, "conduction_band_bottom_eV": 1.42}, "HSE06": {"valence_band_top_eV": -0.26, "conduction_band_bottom_eV": 1.49}}, "host_static_permittivity_in_r²SCAN_principal_values": [11.5, 11.5, 11.5], "r²SCAN+rVV10": {"moments_and_shares": "within VASP's atomic spheres", "nearest_atoms_of_the_replaced_atom_Å": {"Sb": [2.67, 2.67, 2.67, 2.67]}, "by_charge": {"+1": {"nearest_atoms_Å": {"Sb": [3.05, 3.05, 3.16, 3.21], "Al": [3.77, 3.78]}, "guest_off_its_site_Å": 1.15, "largest_move_of_a_host_atom_Å": 0.86, "the_cell's_moment_μB": 1, "moment_on_the_guest_μB": 0.09, "highest_filled_orbital": {"eV": 0.32, "percent_on_the_guest": 17}, "lowest_empty_orbital": {"eV": 0.74, "percent_on_the_guest": 20}}, "0": {"nearest_atoms_Å": {"Sb": [2.99, 2.99, 3.0, 3.57, 3.72], "Al": [3.4, 3.4, 3.45]}, "largest_move_of_a_host_atom_Å": 0.64, "the_cell's_moment_μB": 0, "highest_filled_orbital": {"eV": 0.09, "percent_on_the_guest": 15}, "lowest_empty_orbital": {"eV": 1.67, "percent_on_the_guest": 27}}}}, "HSE06": {"moments_and_shares": "Hirshfeld's and Voronoi's, in our DFT code", "nearest_atoms_of_the_replaced_atom_Å": {"Sb": [2.67, 2.67, 2.67, 2.67]}, "by_charge": {"0": {"nearest_atoms_Å": {"Sb": [2.98, 2.98, 2.99, 3.52], "Al": [3.43, 3.43, 3.47]}, "guest_off_its_site_Å": 1.48, "largest_move_of_a_host_atom_Å": 0.63, "the_cell's_moment_μB": 0, "highest_filled_orbital": {"eV": 0.04, "percent_on_the_guest": 9}, "lowest_empty_orbital": {"eV": 2.04, "percent_on_the_guest": 7}}}}, "DD-RSH-CAM": {"moments_and_shares": "Hirshfeld's and Voronoi's, in our DFT code", "nearest_atoms_of_the_replaced_atom_Å": {"Sb": [2.67, 2.67, 2.67, 2.67]}, "by_charge": {"0": {"nearest_atoms_Å": {"Sb": [2.98, 2.99, 3.0, 3.5], "Al": [3.42, 3.42, 3.47]}, "guest_off_its_site_Å": 1.48, "largest_move_of_a_host_atom_Å": 0.65, "the_cell's_moment_μB": 0, "highest_filled_orbital": {"eV": 0.05, "percent_on_the_guest": 9}, "lowest_empty_orbital": {"eV": 2.07, "percent_on_the_guest": 7}}}}}, "structure": {"host": {"relaxed_in": "r²SCAN+rVV10", "relaxed_by": "our DFT code", "cell": {"a": 6.158}, "sites": [["Al", "4a", 0, 0, 0], ["Sb", "4c", 0.25, 0.25, 0.25]], "starting_structure": "a measured one from the Crystallography Open Database"}, "defect_in_r²SCAN+rVV10": {"supercell_vectors_Å": [[9.237, 0.0, -9.237], [0.0, 9.237, -9.237], [9.237, 9.237, 0.0]], "the_16_nearest_atoms_from_the_guest_by_charge_Å": {"+1": [["Sb", -2.02, -0.73, 2.16], ["Sb", 2.17, -0.71, -2.02], ["Sb", -1.35, 2.51, -1.36], ["Sb", 1.47, 2.46, 1.45], ["Al", -3.19, -2.01, 0.11], ["Al", 0.13, -2.0, -3.2], ["Al", 0.04, -1.99, 3.32], ["Al", 3.33, -1.99, 0.02], ["Sb", -1.41, -3.33, -1.43], ["Sb", 1.56, -3.32, 1.54], ["Al", -2.98, 1.18, -3.0], ["Al", 3.12, 1.17, 3.1], ["Al", -3.13, 1.4, 3.25], ["Al", 3.27, 1.4, -3.14], ["Sb", -4.56, -0.37, -1.47], ["Sb", -1.45, -0.36, -4.57]], "0": [["Sb", 2.76, -0.8, -0.85], ["Sb", -0.85, -0.8, 2.75], ["Sb", -0.81, 2.77, -0.81], ["Al", 1.04, -2.26, -2.32], ["Al", -2.33, -2.26, 1.03], ["Al", -2.3, 1.11, -2.31], ["Sb", 2.03, 2.12, 2.02], ["Sb", -0.61, -3.61, -0.62], ["Sb", -3.67, -0.56, -0.62], ["Sb", -0.61, -0.56, -3.67], ["Al", 0.9, -2.23, 4.06], ["Al", 4.06, -2.23, 0.9], ["Al", -2.28, 0.96, 4.04], ["Al", 4.05, 0.96, -2.28], ["Al", -2.26, 4.1, 0.9], ["Al", 0.9, 4.1, -2.27]]}}}, "notes": {"on all the methods": ["Charges from +2 to −4 were calculated, in a supercell of 54 atoms whose images lie 13.1 Å apart. There, at one mean-value k-point, away from Γ, VASP relaxed 103 defect structures with PBEsol, and then, with r²SCAN+rVV10, the best at each charge that the defect held. A relaxation stops, often at its first step in the second functional, once it is predicted to gain under 4 meV more in the first or 8 meV in the second (16 after its first step), and that gain is counted. One that runs out of steps may have up to 50 meV left. The size correction (after Kumagai and Oba) uses a static permittivity of 11.5. Of the structures in PBEsol, 60 began from random distortions, at charges of +2, +1, 0, −1 and −2. Where PBEsol left other forms near the best there, the lowest few were relaxed in r²SCAN+rVV10 too. Last, 13 in PBEsol began from the best structure of a nearby charge. That stage found no clearly lower state that is counted. Since the first supercell's size can decide between close structures, four more of them, at charges of +2, +1 and 0, were relaxed in r²SCAN+rVV10 in a larger one too. No clearly lower state came of that.", "An electron that might trap itself beside it wasn't sought.", "At a charge of +2 the larger supercell changed the energy by far more than is usual, so the two cells may have relaxed to different structures, and the energies and levels there are less sure.", "Only the nearest neighbours are listed, so longer bonds may be left out.", "Every value leaves out spin–orbit coupling, which in r²SCAN+rVV10 narrows the host's gap by 0.21 eV (14%).", "The host was relaxed with its symmetry kept. On a coarser k-mesh that both codes took, VASP's gap with the supercell's PAW files differs from our DFT code's in HSE06 by +0.052 eV (+3.0%), and in DD-RSH-CAM by +0.204 eV (+11.4%). The conduction-band bottom is set by our DFT code's gap, so depths below it from VASP's cells would change by as much against VASP's own.", "DD-RSH-CAM's share of exact exchange comes from the electronic permittivity in r²SCAN, and wasn't made self-consistent. Fitted to the screening in the random-phase approximation on r²SCAN's bands, its inverse range is 1.14 Å⁻¹.", "The search can still miss a lower structure. In 91 settled defects of a random sample, twelve further random starting structures at each charge that they held lowered the least energy at some Fermi level by over 0.1 eV in 11, in r²SCAN's first supercell. The median of those falls was 0.4 eV (17% of the gap), and the largest 1.9 eV. Counting unstable charges too, 27 of 424 states fell by over 0.1 eV. This record's values include no such further random structures.", "To scale any error here, 0.1 eV is 5.7% of this crystal's gap in HSE06. The tests and other runs of ours that the methods' notes cite mostly used earlier builds of the programs."], "on r²SCAN+rVV10": ["Aligned by the mean electrostatic potential, HSE06's valence-band top lies 0.26 eV below r²SCAN+rVV10's, and its conduction-band bottom 0.07 eV above r²SCAN+rVV10's, whose gap is 1.42 eV with the supercell's settings. Unless it is said below, a deep level stays put while those edges move, so its depth changes by that edge's shift.", "With r²SCAN+rVV10, VASP also relaxed the states that are stable or nearly so in a larger supercell, of 128 atoms whose images lie 17.4 Å apart, and corrected them likewise. That changed their energies by +0.97 eV at +2, +0.47 eV at +1, +0.15 eV at 0 and +0.15 eV at −1. In that cell they and the perfect crystal were last relaxed with four k-points in place of one, which by itself changed their energies by up to 0.33 eV. The results include those changes, while the structures are the first cell's. Any other charge takes the change of the nearest one that was repeated. Counting from the valence-band top, the first cell alone gave (+2/0) at 0.41 eV. A still larger cell might move (+1/0) and the formation energy by up to as much again, either way.", "No negative state was found to be stable in the gap (though the crossing (0/−1) lies only 0.13 eV inside the conduction band).", "At a charge of 0, it has 4 Sb at 2.99 to 3.57 Å and 3 Al at 3.40 to 3.45 Å, where Al had 4 Sb at 2.67 Å, and lies 1.5 Å off the site. At a charge of +1, with one unpaired electron and 72% of the atoms' spin on three Sb and one La, it has 4 Sb at 3.05 to 3.21 Å, where Al had 4 Sb at 2.67 Å, and lies 1.1 Å off the site, and 2 Sb atoms have moved 0.8 to 0.9 Å away from the defect's site.", "Where La has a partly filled d or f shell, its levels are less sure, since r²SCAN misplaces such a shell.", "With the Fermi level at the valence-band top, the formation energy is 9.07 eV at a charge of −3 and 11.64 eV at −4. By these runs those charges are never stable, and in a larger cell the defect may not keep them.", "At a charge of +2, where it isn't stable, the last carriers may be the band's own, which only so small a cell holds near the defect. The level (+1/0) lies inside r²SCAN's own valence band, and would leave the gap if it moved with that edge to HSE06's. The level (+1/0) lies so near the valence-band top that the charge +1 may not be stable.", "The chemical potentials rest on energies at 0 K in r²SCAN+rVV10, by our DFT code, of the elements, the host and any competing phases, each relaxed within its symmetry and searched for lower magnetic states in small cells. Those phases were picked from lists of known and predicted crystals by earlier calculations and learned potentials' estimates, so one may have been missed. Unmeasured cells that seem to be only the host with a little of the guest weren't counted.", "The formation energy depends only on the difference between the two chemical potentials, and other pairs may give the same."], "on HSE06": ["Our DFT code then relaxed the perfect cell and eight of the defect's structures in HSE06, on the same lattice but without dispersion forces. The perfect cell's atoms hardly moved. The valence-band top is the perfect cell's highest level, moved by HSE06's step from its k-point to the true top, and the gap of 1.8 eV is HSE06's by our DFT code.", "At each structure's end our DFT code searched for a lower electronic state, with the net spin free. The atoms were held in that search, so it can miss a state that is lower only once they have moved. For the states that count it found none more than 0.03 eV lower.", "With r²SCAN+rVV10, VASP also relaxed the states that are stable or nearly so in a larger supercell, of 128 atoms whose images lie 17.4 Å apart, and corrected them likewise. That changed their energies by +0.97 eV at +2, +0.47 eV at +1, +0.15 eV at 0 and +0.15 eV at −1. In that cell they and the perfect crystal were last relaxed with four k-points in place of one, which by itself changed their energies by up to 0.33 eV. HSE06 wasn't run in that cell, and its energies at those charges are given the same changes. A still larger cell might move a level by up to as much again, either way. Any other charge takes the change of the nearest one that was repeated.", "The defect is neutral at every Fermi level, with no level found in the gap. No positive state was found to be stable in the gap (though the crossing (+1/0) lies only 0.11 eV inside the valence band). No negative state was found to be stable in the gap (though the crossing (0/−1) lies only 0.14 eV inside the conduction band).", "Counting from the valence-band top, the study from r²SCAN+rVV10's energies, in the same gap, has (+1/0) at 0.05 eV.", "At a charge of 0, it has 4 Sb at 2.98 to 3.52 Å and 3 Al at 3.43 to 3.47 Å, where Al had 4 Sb at 2.67 Å, and lies 1.5 Å off the site.", "At a charge of +2 it can rearrange, but the best such structure that was found misses being stable by 0.26 eV where it comes nearest: it has 6 Sb at 3.11 to 3.69 Å and 4 Al at 3.74 Å, where Al had 4 Sb at 2.67 Å, and lies 1.3 Å off the site, and 2 Sb atoms have moved 0.9 Å away from the defect's site.", "The defect's own relaxation in HSE06 gained 0.01 eV at +2, 0.01 eV at +1, 0.02 eV at 0, 0.00 eV at −1, 0.00 eV at −2, 0.01 eV at −3 and 0.02 eV at −4.", "Where La has a partly filled d or f shell, its levels are less sure, since its starting structures and spins come from semilocal functionals, and a hybrid too can misplace such a shell."], "on DD-RSH-CAM": ["Our DFT code then relaxed the perfect cell and eight of the defect's structures in DD-RSH-CAM, on the same lattice but without dispersion forces. The perfect cell's atoms hardly moved. The valence-band top is the perfect cell's highest level, moved by DD-RSH-CAM's step from its k-point to the true top, and the gap of 1.8 eV is DD-RSH-CAM's by our DFT code. DD-RSH-CAM's share of exact exchange falls from 100% at short range to 10% at long range, which is the inverse of the crystal's electronic permittivity, and is half way between at 0.4 Å.", "At each structure's end our DFT code searched for a lower electronic state, with the net spin free. The atoms were held in that search, so it can miss a state that is lower only once they have moved. For the states that count it found none more than 0.03 eV lower.", "With r²SCAN+rVV10, VASP also relaxed the states that are stable or nearly so in a larger supercell, of 128 atoms whose images lie 17.4 Å apart, and corrected them likewise. That changed their energies by +0.97 eV at +2, +0.47 eV at +1, +0.15 eV at 0 and +0.15 eV at −1. In that cell they and the perfect crystal were last relaxed with four k-points in place of one, which by itself changed their energies by up to 0.33 eV. DD-RSH-CAM wasn't run in that cell, and its energies at those charges are given the same changes. A still larger cell might move a level by up to as much again, either way. Any other charge takes the change of the nearest one that was repeated.", "The defect is neutral at every Fermi level, with no level found in the gap. No positive state was found to be stable in the gap (though the crossing (+1/0) lies only 0.06 eV inside the valence band). No negative state was found to be stable in the gap (though the crossing (0/−1) lies only 0.11 eV inside the conduction band).", "Counting from the valence-band top, the study from r²SCAN+rVV10's energies, in HSE06's gap of 1.8 eV, has (+1/0) at 0.05 eV. That puts (+1/0) 1.71 eV below HSE06's conduction-band bottom.", "At a charge of 0, it has 4 Sb at 2.98 to 3.50 Å and 3 Al at 3.42 to 3.47 Å, where Al had 4 Sb at 2.67 Å, and lies 1.5 Å off the site.", "At a charge of +2 it can rearrange, but the best such structure that was found misses being stable by 0.13 eV where it comes nearest: it has 6 Sb at 3.11 to 3.67 Å and 4 Al at 3.72 Å, where Al had 4 Sb at 2.67 Å, and lies 1.3 Å off the site, and 2 Sb atoms have moved 0.9 Å away from the defect's site.", "The defect's own relaxation in DD-RSH-CAM gained 0.01 eV at +2, 0.01 eV at +1, 0.02 eV at 0, 0.00 eV at −1, 0.01 eV at −2, 0.01 eV at −3 and 0.02 eV at −4.", "Where La has a partly filled d or f shell, its levels are less sure, since its starting structures and spins come from semilocal functionals, and a hybrid too can misplace such a shell."]}, "run_times": ["HSE06 single point, with a search for lower states, in our DFT code (54 atoms): 125 s on 8 vCPUs (AMD EPYC).", "HSE06 relaxation, with a search for lower states, in our DFT code (54 atoms): 87 s on 8 vCPUs (AMD EPYC).", "HSE06 band edges of the host in our DFT code (2 atoms): 5 s on 16 vCPUs (AMD EPYC).", "HSE06 relaxation, with a search for lower states, in our DFT code, 8 runs (54 atoms): 11 to 25 s each on one H200.", "DD-RSH-CAM single point, with a search for lower states, in our DFT code (54 atoms): 146 s on 8 vCPUs (AMD EPYC).", "DD-RSH-CAM relaxation, with a search for lower states, in our DFT code (54 atoms): 109 s on 8 vCPUs (AMD EPYC).", "DD-RSH-CAM band edges of the host in our DFT code (2 atoms): 6 s on 16 vCPUs (AMD EPYC).", "DD-RSH-CAM relaxation, with a search for lower states, in our DFT code, 8 runs (54 atoms): 18 to 32 s each on one H200.", "HSE06 single point of a reference in our DFT code, 2 runs (1 to 4 atoms): 11 to 62 s each on 8 vCPUs (AMD EPYC).", "r²SCAN+rVV10 single point, with a search for lower states, in our DFT code, 3 runs (54 atoms): 56 to 117 s each on 8 vCPUs (Intel Xeon).", "r²SCAN+rVV10 single point of a reference in our DFT code, 2 runs (1 to 4 atoms): 4 to 8 s each on 8 vCPUs (Intel Xeon).", "G₀W₀ of the host in our DFT code (2 atoms): 7 s on 16 vCPUs (AMD EPYC).", "G₀W₀ of a doped supercell in our DFT code (54 atoms): 80 s on 16 vCPUs (Intel Xeon)."]}